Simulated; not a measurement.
{"formula": "La8Ru2C", "space_group": "C2/m", "property": "magnetic ground state among collinear orders", "method": {"name": "r²SCAN", "program": "dft", "known_error": "On metals with no moment on V to Ni or in an f shell in our tests, it told rightly whether a magnet has a net moment or is an antiferromagnet in 4 of 7, gave moments to 7 of 18 that have no magnetic order, and made weak magnets' moments several times too large. Its competing phases and elements may have used any of our builds. Put on one zero, their energies agreed within 0.13 meV per atom in nine of ten, but about one magnetic run in fifty ended in another state."}, "notes": ["The moments are spins alone, and a site's is that within a sphere whose radius is about 0.4 of its atom's shortest bond.", "A label such as La3 counts that element's sites, in the structure's order."], "caution": "Some of these results are doubtful; see the notes after them.", "structure": {"cell": {"a": 19.327, "b": 3.877, "c": 9.06, "beta": 91.41}, "sites": [["La", "4i", 0.1009, 0, 0.5382], ["La", "4i", 0.1358, 0, 0.9554], ["La", "4i", 0.2728, 0, 0.6685], ["La", "4i", 0.4838, 0, 0.8045], ["Ru", "4i", 0.3469, 0, 0.2849], ["C", "2a", 0, 0, 0]], "relaxed_in": "r²SCAN", "starting_structure": "a calculated one from the Alexandria database"}, "values": {"magnetic_order": "ferromagnetic", "kind_of_order_is_decided_in_this_method": true, "net_moment_μB_per_formula_unit": 0.27, "magnetisation_T": 0.009, "site_moments_μB": {"La3": 0.11, "La4": -0.04, "C": 0.04}, "spin_polarisation_at_fermi_level_percent": -22, "list_of_orders": [{"order": "parallel spins", "energy_meV_per_magnetic_atom": 0}, {"order": "no moments", "energy_meV_per_magnetic_atom": 13.1}]}, "ground_state": {"method": "r²SCAN", "program": "dft", "energy_above_hull_meV_per_atom": 87}, "notes_on_the_results": {"notes": ["By their coarse meshes of k-points, the list's energies can be several meV off.", "The polarisation is averaged over about 0.1 eV, and is negative since it favours the minority spin.", "Started from a learned potential's guess instead, DFT relaxes the crystal into another form, with space group C2/m and 31.74 Å³ per atom, which is 14 meV per atom lower, and which the energy above the hull doesn't count. That form is ferromagnetic, with moments of up to 0.09 μB within atomic spheres.", "DFT often gives a metal weak moments that the real one lacks, so this one's may not be real.", "This is the lowest state found from 11 collinear starts. The list's distances and energies, per magnetic atom, are from rougher runs with fewer k-points, on the structure relaxed from parallel spins. With the two compared states relaxed and with the full k-points, the best other state lies 10.2 meV per magnetic atom higher. The atoms that count as magnetic here are 1/4 of the La."]}}